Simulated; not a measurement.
{"formula": "Zr2IrGe2", "space_group": "P4/mbm", "property": "electric field gradients and quadrupole couplings", "method": {"name": "r²SCAN", "program": "dft", "known_error": "These runs use's own PAW data, which differ from the ground state's."}, "notes": ["The gradients are for atoms at rest. Vzz is the tensor's principal value of largest size. A coupling is the size of eQVzz/h, for the isotope's tabulated quadrupole moment Q (Stone, IAEA, INDC(NDS)-0833, 2021).", "Spin–orbit coupling is left out, which can move the gradients at and beside Ir. In our tests it moved some heavy elements' by next to nothing, and Bi's in Bi₂Se₃ by over half."], "caution": "Some of these results are doubtful; see the notes after them.", "values": {"sites": {"Zr": {"Vzz_1e21_V_per_m2": -4.33, "asymmetry": 0.82, "isotope": "91Zr", "quadrupole_coupling_size_MHz": 18.4, "highest_NQR_line_MHz": 5.02}, "Ir": {"Vzz_1e21_V_per_m2": -13.9, "asymmetry": 0.0, "Vzz_axis": "along c", "isotope": "191Ir", "quadrupole_coupling_size_MHz": 274, "highest_NQR_line_MHz": 137}, "Ge": {"Vzz_1e21_V_per_m2": 7.16, "asymmetry": 0.09, "isotope": "73Ge", "quadrupole_coupling_size_MHz": 33.9, "highest_NQR_line_MHz": 5.65}}}, "structure": {"cell": {"a": 6.4, "c": 4.277}, "sites": [["Zr", "4g", 0.169, 0.669, 0], ["Ir", "2b", 0, 0, 0.5], ["Ge", "4h", 0.3625, 0.8625, 0.5]], "relaxed_in": "r²SCAN", "starting_structure": "a calculated one from the Alexandria database"}, "ground_state": {"method": "r²SCAN", "program": "dft", "energy_above_hull_meV_per_atom": 42, "magnetic_order": "none"}, "notes_on_the_results": {"notes": ["By Löwdin's projections in the DFT code, Ir's d orbitals hold 8.05 electrons, and dxy + dx²−y² − (dxz + dyz)/2 − dz² is −0.28, with z along the axis of Vzz. These counts move charge from anions to cations, so they compare only between sites with like neighbours, and to about 0.03 electron. A positive imbalance makes Vzz more positive, but uneven p orbitals, which aren't counted, often outweigh it.", "The gradient at Ir is less sure than the known error says.", "At Zr and Ge, a coarser mesh of k-points may change the gradient by up to a quarter, or by 0.04 × 10²¹ V/m² where it is small.", "Where the asymmetry is near 1, Vzz's sign and axis say little."]}, "run_times": {"this_property": ["r²SCAN single point with electric field gradients (10 atoms, 2,106 k-points): 1.8 min on 4 vCPUs (Intel Xeon).", "r²SCAN single point with electric field gradients on a coarser k-mesh as a check (10 atoms, 1,000 k-points): 69 s on 4 vCPUs (Intel Xeon).", "r²SCAN single point (10 atoms, 504 k-points): 38 s on 4 vCPUs (Intel Xeon).", "Together these used 14 vCPU-minutes."]}}